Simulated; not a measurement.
{"formula": "WO2Br2", "space_group": "Cc", "property": "refractive index and optical absorption", "method": {"name": "r²SCAN+rVV10 by independent particles, moved to HSE06's gap, without excitons, local fields, phonons or spin–orbit coupling", "program": "dft", "known_error": "In our tests on 54 crystals with direct gaps over 1.2 eV, it missed the refractive index measured below the gap by 3% on average, while Abbe numbers were about a quarter too high, and absorption near the edge was often only half the measured."}, "notes": ["Local fields would lower the index and the absorption most for light polarised perpendicular to its layers. In our tests on four layered semiconductors, that index less the one within the layers was 0.2 to 0.6 too high, so a large birefringence may be half the real one, and a small one many times too small or of the wrong sign. If p, d or f levels of W form a band edge, spin–orbit coupling mixes them, which can brighten a weak or forbidden transition, though not one that parity forbids, and can shrink the spread between polarisations.", "The onsets share the error of HSE06's gap. We have no test on such crystals, and in our tests on other compounds of early transition metals HSE06 was usually wider than the measured gap, mostly an edge of absorption, by 0.4 to 1.0 eV.", "The remaining notes are on the crystal's structure and ground state.", "The gap in r²SCAN+rVV10 is typically 20 to 30% too narrow, by our tests.", "With spin–orbit coupling a gap in r²SCAN+rVV10 is usually too narrow, so it needn't be nearer the real one than the gap without."], "caution": "Some of these results are doubtful; see the notes after them.", "structure": {"cell": {"a": 15.64, "b": 3.86, "c": 7.568, "beta": 103.96}, "sites": [["W", "4a", 0, 0.0575, 0], ["O", "4a", 0, 0.0064, 0.7649], ["O", "4a", 0, 0.4878, 0.5137], ["Br", "4a", 0.1605, 0.0083, 0.6072], ["Br", "4a", 0.3395, 0.4918, 0.9472]], "relaxed_in": "r²SCAN+rVV10", "starting_structure": "a calculated one from the Open Quantum Materials Database"}, "values": {"refractive_index_at_long_wavelengths": 2.45, "electronic_permittivity": 5.99, "refractive_index_at_589_nm": 2.91, "refractive_index_at_589_nm_by_polarisation": {"along b": 2.42, "along c": 2.64, "perpendicular to the bc plane": 3.56}, "birefringence_at_long_wavelengths": 0.552, "birefringence_at_589_nm": 1.133, "abbe_number": null, "onset_of_direct_absorption_at_1_per_μm_eV": 2.31, "onset_above_band_gap_eV": 0.32, "onset_of_direct_absorption_at_10_per_μm_eV": 2.44, "direct_absorption_at_589_nm_per_μm": 0.083, "efficiency_of_an_ideal_solar_cell_0.5_μm_thick_by_direct_absorption_percent": 14.6}, "ground_state": {"method": "r²SCAN+rVV10", "program": "dft", "energy_above_hull_meV_per_atom": 0, "magnetic_order": "none"}, "notes_on_the_results": {"notes": ["Every transition is moved up by 0.56 eV, which makes the least direct gap 2.01 eV, as in HSE06. That is also its band gap, to within 0.02 eV.", "The transition across r²SCAN+rVV10's least direct gap, at Γ, is weak: its Kane energy 2|p|²/m is 0.03 eV, as a mean over polarisations. The first transition at that point whose mean Kane energy is 1 eV or more lies 0.32 eV higher.", "Direct absorption that is under 1 per μm, but can still matter in a thick piece, begins at the least direct gap of 2.01 eV.", "Some polarisation reaches 1 per μm at 2.30 eV, and at 2.74 eV all of them do, a spread of 0.43 eV. The first polarisation lies perpendicular to the bc plane and the last along b, 90° apart.", "Up to 9 eV, the mean ε₂, smoothed by 0.1 eV, has peaks of 8.7 at 3.3 eV and 4.7 at 6.2 eV.", "Light of 589 nm lies above the direct gap, so the index there is the real part of a complex one, which we haven't tested and which can change fast with the wavelength. The mean index rises by 0.6971 from 656 to 486 nm, for an Abbe number of 2.8, which doesn't count, since the crystal absorbs at or near those wavelengths.", "Sunlight (AM1.5G) offers 14.7 mA/cm² above the band gap of 2.00 eV, of which a film 500 nm thick on a mirror, with no reflection at its front, absorbs 9.4. With only the radiative loss of a perfect absorber with that gap, a film's efficiency would be 14.6%.", "Spin–orbit coupling, which is left out, narrows the least direct gap by 0.19 eV, and may move the onsets by as much. The absorption at 589 nm could then be much stronger."]}, "run_times": {"this_property": ["HSE06 single point with band energies (10 atoms, 80 k-points, bands at 6 k-points): 27 s on 16 vCPUs (AMD EPYC).", "r²SCAN+rVV10 single point with independent-particle optics (10 atoms, 80 k-points, 92 bands, k·p interpolation between the k-points): 68 s on 4 vCPUs (AMD EPYC).", "r²SCAN+rVV10 single point with independent-particle optics (10 atoms, 80 k-points, 1 k-point for the optics, 25 empty bands): 26 s on 4 vCPUs (AMD EPYC).", "Together these used 13 vCPU-minutes."]}}